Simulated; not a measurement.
{"formula": "Zn2NpO2(PO4)2", "space_group": "C2/m", "property": "Mössbauer parameters", "of": {"nucleus": "237Np"}, "method": {"name": "r²SCAN", "program": "dft", "known_error": "In our tests its isomer shifts missed 6 measured ones by 6 mm/s on average, of a range of 92."}, "notes": ["The parameters are for atoms at rest. They are calculated with harder PAW data than usual. Velocities are for the γ ray of 59.54 keV. They are calculated without the U, on the structure and in the magnetic order that r²SCAN+U gave. The coupling is eQVzz, for the ground level's tabulated quadrupole moment Q of +3886 mb (Stone, IAEA, INDC(NDS)-0833, 2021).", "The isomer shift is against NpAl₂, from the density at the nucleus by a straight line that is fitted to the measured shifts of 6 sites. So few sites, of which only one is in a metal, make the known error itself unsure. The one of Np(VI) was missed by 16 mm/s when it was left out of the fit. We haven't compared this nucleus's calculated couplings with measured ones.", "Spin–orbit coupling is left out, which can move the gradients at and beside Np. In our tests it moved some heavy elements' by next to nothing, and Bi's in Bi₂Se₃ by over half.", "The gradients are those of the magnetic state, whose order, uneven filling of the orbitals or slight distortion can give a site a gradient or an asymmetry that the structure's symmetry forbids.", "The remaining notes are on the crystal's structure and ground state.", "The ground state's moments on neptunium are the spins alone, without the orbital moments that spin–orbit coupling brings. The real moments on neptunium, and their order, may be quite different, or they may vanish.", "With spin–orbit coupling a gap in r²SCAN+U is usually too narrow, so it needn't be nearer the real one than the gap without.", "r²SCAN+U can choose the wrong magnetic order, or give one to a crystal that really has none."], "caution": "The crystal's structure or ground state is in some doubt; see the notes after the results.", "structure": {"cell": {"a": 13.935, "b": 5.699, "c": 5.129, "beta": 110.62}, "sites": [["Zn", "4e", 0.25, 0.25, 0], ["Np", "2a", 0, 0, 0], ["P", "4i", 0.3649, 0, 0.614], ["O", "4i", 0.1172, 0, 0.9131], ["O", "4i", 0.2861, 0, 0.7635], ["O", "4i", 0.3099, 0, 0.2961], ["O", "8j", 0.0683, 0.2794, 0.3048]], "relaxed_in": "r²SCAN+U (U = 1 eV on Np)", "starting_structure": "a guess, made by putting other elements into another crystal's structure, and relaxing or resizing it with learned potentials"}, "values": {"sites": {"Np": {"isomer_shift_mm_per_s": -56, "quadrupole_coupling_mm_per_s": null}}}, "ground_state": {"method": "r²SCAN+U", "program": "dft", "energy_above_hull_meV_per_atom": 0, "magnetic_order": "ferromagnetic", "kind_of_order_is_decided_in_this_method": false}, "notes_on_the_results": {"notes": ["At Np the calculation gives a quadrupole coupling eQVzz of +170.26 mm/s, from Vzz = +87.0 towards a neighbouring O and η = 0.31, with Vzz in 10²¹ V/m².", "No quadrupole coupling is given as a value, since the f shell may be partly filled, and this calculation can't be relied on for which of its orbitals are filled.", "No hyperfine field is given, since at Np it usually comes mostly from the 5f electrons' orbital moment, which needs spin–orbit coupling.", "The remaining notes are on the crystal's structure and ground state.", "The crystal's relaxation began in space group C2 with 15 atoms in the primitive cell, and ended within 0.03 Å of the higher symmetry of space group C2/m.", "The magnetic order is undecided, since the lowest states are too close to rank with confidence.", "The gap depends on the order: in r²SCAN+U and on the same k-points, another state, with opposed spins and no net moment, has a gap that is 0.14 eV wider.", "The electrons with a U may settle in several states, and this is the lowest that a search found in this cell."]}, "run_times": {"this_property": ["r²SCAN single point (15 atoms, 48 k-points, spin-polarised): 51 s on 4 vCPUs (Intel Xeon).", "r²SCAN single point (15 atoms, 200 k-points, spin-polarised): 19 s on 16 vCPUs (AMD EPYC).", "r²SCAN single point with electric field gradients (15 atoms, 200 k-points, spin-polarised, 800 eV cutoff): 53 s on 16 vCPUs (Intel Xeon).", "Together these used 23 vCPU-minutes."]}}